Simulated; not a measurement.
{"formula": "Co2IrO6", "space_group": "P4_2/mnm", "property": "surface energy and band edges", "of": {"face": "(0 0 1)", "terminations": ["CoO2, with IrO2 at 1.49 Å beneath it as cut", "CoO2, with IrO2 at 1.49 Å beneath it as cut"]}, "method": {"name": "r²SCAN+U (U = 2.3 eV on Co) on a slab", "program": "dft", "known_error": "Magnets with a gap are untested, and on ten faces of other crystals ionisation energies were on average 0.8 eV too low in r²SCAN and 0.4 eV off in HSE06, and up to 1.7 and 1.1 too low. No slab in those tests had a U."}, "notes": ["The slab was started in the crystal's magnetic order, and no other was tried at the face.", "The band edges given are the crystal's own.", "The surface stress is rough: in our test on one face of a metal, it went from 0.8 to 1.9 N/m with the mesh and the thickness.", "The cut breaks 21.1 Co–O (1.88 Å) bonds per nm², for the two new faces together.", "The slab's two sides end in the same planes, but their atoms may lie differently, so its energy and stress are their means, and any pair of numbers has one for each.", "With a U, the d or f electrons at a face may have several states, and no other was sought.", "The slab is bare and stoichiometric. A learned potential (PET-OMat) chose its cut and starting positions, from which r²SCAN+U relaxed it, with its middle held. A reconstruction may have been missed.", "The remaining notes are on the crystal's structure and ground state.", "With spin–orbit coupling a gap in r²SCAN+U is usually too narrow, so it needn't be nearer the real one than the gap without.", "r²SCAN+U can choose the wrong magnetic order, or give one to a crystal that really has none."], "caution": "Some of these results are doubtful; see the notes after them.", "structure": {"cell": {"a": 4.359, "c": 8.816}, "sites": [["Co", "4e", 0, 0, 0.3341], ["Ir", "2a", 0, 0, 0], ["O", "4f", 0.3063, 0.3063, 0], ["O", "8j", 0.3038, 0.3038, 0.3296]], "relaxed_in": "r²SCAN+U (U = 2.3 eV on Co)", "starting_structure": "a calculated one from the Alexandria database", "slab": {"atoms": 108, "thickness_A": 26.4, "surface_cell": {"a": 6.16, "b": 6.16, "gamma": 90.0}}}, "values": {"mean_surface_energy_J_per_m2": 1.75, "ionisation_energy_eV": [5.68, 5.53], "electron_affinity_eV": [5.55, 5.4], "work_function_eV": [5.63, 5.48], "mean_tensile_surface_stress_averaged_over_directions_N_per_m": -1.6, "outer_atoms_move_out_from_slab_middle_A": [{"O": -0.03, "Co": -0.07}, {"Co": -0.09, "O": -0.03}]}, "ground_state": {"method": "r²SCAN+U", "program": "dft", "energy_above_hull_meV_per_atom": 7, "magnetic_order": "antiferromagnetic"}, "notes_on_the_results": {"notes": ["A thinner slab gives 1.74 J/m² at the end of its relaxation, but 1.76 in its final run, which may be in another state of its spins or orbitals.", "The slab has no gap. That may be because its faces have states of their own or charge passes between them, but also because its d or f electrons have filled other orbitals than in the crystal, so all its values are doubtful.", "A calculation of the band edges in HSE06 failed.", "The values leave out spin–orbit coupling, which takes the crystal's gap from 0.12 to 0.00 eV, and can move both band edges. If it inverts the bands, the real face may have states that cross the gap.", "The remaining notes are on the crystal's structure and ground state.", "Where a spin is spread over several atoms, as here, the gap in r²SCAN+U was mostly from a tenth to nearly all of HSE06's in our tests."]}, "run_times": {"this_property": ["The learned potential PET-OMat, first guess at the structure, which DFT may not use (36 atoms): 11 s on 4 vCPUs (AMD EPYC).", "The learned potential PET-OMat, screening and relaxations of candidate slabs, 5 runs: from 7 s (at most 96 atoms) to 9.4 min (at most 200 atoms, 8 faces) on 16 vCPUs, summing to 18 min.", "r²SCAN+U relaxation in a fixed cell, 6 runs (spin-polarised, cell with vacuum): from 3.8 min (72 atoms, 36 k-points, 6 steps) to 31 min (108 atoms, 36 k-points, 20 steps) on 16 vCPUs, summing to 73 min.", "r²SCAN+U relaxation in a fixed cell, 2 runs (216 atoms, spin-polarised, cell with vacuum): 15 min (8 k-points, 5 steps) and 18 min (18 k-points, 4 steps) on 32 vCPUs (Intel Xeon).", "r²SCAN+U single point, 11 runs (spin-polarised): from 57 s (36 atoms, 110 k-points) to 22 min (180 atoms, 12 k-points, cell with vacuum) on 16 vCPUs, summing to 80 min.", "r²SCAN+U single point (216 atoms, 36 k-points, spin-polarised, cell with vacuum): 28 min on 32 vCPUs (Intel Xeon).", "r²SCAN+U single point with band energies (216 atoms, 36 k-points, bands at 14 k-points, spin-polarised, cell with vacuum): 43 min on 32 vCPUs (Intel Xeon).", "r²SCAN+U single point with band energies (36 atoms, 32 k-points, bands at 1 k-point, spin-polarised): 21 s on 4 vCPUs (AMD EPYC).", "r²SCAN+U single point with band energies, 2 runs (spin-polarised): 28 s (36 atoms, 75 k-points, bands at 1 k-point) and 34 min (180 atoms, 12 k-points, bands at 14 k-points, cell with vacuum) on 16 vCPUs (Intel Xeon).", "HSE06 single point with band energies (36 atoms, 32 k-points, bands at 2 k-points, spin-polarised): 65 s on 32 vCPUs (AMD EPYC).", "HSE06 single point, with its SCF unconverged (72 atoms, 16 k-points, spin-polarised, cell with vacuum): 41 min on 16 vCPUs (Intel Xeon).", "HSE06 single point, unfinished (72 atoms, 16 k-points, spin-polarised, cell with vacuum): 20 h on 16 vCPUs (Intel Xeon).", "HSE06 single point (108 atoms, 4 k-points, spin-polarised, cell with vacuum): 16 min on 16 vCPUs (Intel Xeon).", "Together these used 446 vCPU-hours.", "These runs were for 3 cuts of its faces together."]}}